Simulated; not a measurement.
{"formula": "La2MgRh3Ga4", "space_group": "P-4m2", "property": "electric field gradients and quadrupole couplings", "method": {"name": "r²SCAN", "program": "dft", "known_error": "In our tests on 74 crystals, 83 quadrupole couplings of various elements lay typically 10% from the measured ones, and within 25% four times in five, though small ones can be far off."}, "notes": ["The gradients are for atoms at rest. Vzz is the tensor's principal value of largest size. A coupling is the size of eQVzz/h, for the isotope's tabulated quadrupole moment Q (Stone, IAEA, INDC(NDS)-0833, 2021). A site's number counts its element's sites in the structure's order."], "caution": "Some of these results are doubtful; see the notes after them.", "values": {"sites": {"La": {"Vzz_1e21_V_per_m2": 5.1, "asymmetry": 0.01, "isotope": "139La", "quadrupole_coupling_size_MHz": 25.4, "highest_NQR_line_MHz": 5.45}, "Mg": {"Vzz_1e21_V_per_m2": 0.2, "asymmetry": 0.0, "isotope": "25Mg", "quadrupole_coupling_size_MHz": 0.972, "highest_NQR_line_MHz": 0.292}, "Rh1": {"Vzz_1e21_V_per_m2": -5.74, "asymmetry": 0.0}, "Rh2": {"Vzz_1e21_V_per_m2": -6.1, "asymmetry": 0.02}, "Ga1": {"Vzz_1e21_V_per_m2": -3.54, "asymmetry": 0.0, "Vzz_axis": "along c", "isotope": "69Ga", "quadrupole_coupling_size_MHz": 14.6, "highest_NQR_line_MHz": 7.31}, "Ga2": {"Vzz_1e21_V_per_m2": -3.61, "asymmetry": 0.0, "Vzz_axis": "along c", "isotope": "69Ga", "quadrupole_coupling_size_MHz": 14.9, "highest_NQR_line_MHz": 7.46}, "Ga3": {"Vzz_1e21_V_per_m2": 4.78, "asymmetry": 0.83, "Vzz_axis": "at right angles to c", "isotope": "69Ga", "quadrupole_coupling_size_MHz": 19.8, "highest_NQR_line_MHz": 10.9}}}, "structure": {"cell": {"a": 4.177, "c": 11.219}, "sites": [["La", "2g", 0, 0.5, 0.2663], ["Mg", "1a", 0, 0, 0], ["Rh", "1b", 0.5, 0.5, 0], ["Rh", "2g", 0, 0.5, 0.6277], ["Ga", "1c", 0.5, 0.5, 0.5], ["Ga", "1d", 0, 0, 0.5], ["Ga", "2g", 0, 0.5, 0.8572]], "relaxed_in": "r²SCAN", "starting_structure": "a calculated one from the Alexandria database"}, "ground_state": {"method": "r²SCAN", "program": "dft", "energy_above_hull_meV_per_atom": 83, "magnetic_order": "none"}, "notes_on_the_results": {"notes": ["By Löwdin's projections, Ga1's p orbital along the axis of Vzz holds 0.76 electrons, and the two across it 0.67 each on average; Ga2's p orbital along the axis of Vzz holds 0.76 electrons, and the two across it 0.67 each on average; Ga3's p orbital along the axis of Vzz holds 0.85 electrons, and the two across it 0.84 each on average. These counts move charge from anions to cations, so they compare only between sites with like neighbours, and to about 0.03 electron. In our tests an imbalance of under 0.2 electron followed the gradient poorly.", "At La, Mg, Rh1 and Rh2, a coarser mesh of k-points may change the gradient by up to a quarter, or by 0.04 × 10²¹ V/m² where it is small.", "Where the asymmetry is near 1, Vzz's sign and axis say little."]}, "run_times": {"this_property": ["r²SCAN single point with electric field gradients (10 atoms, 1,960 k-points): 28 s on 16 vCPUs (AMD EPYC).", "r²SCAN single point with electric field gradients (10 atoms, 968 k-points): 39 s on 4 vCPUs (AMD EPYC).", "r²SCAN single point (10 atoms, 432 k-points): 30 s on 4 vCPUs (AMD EPYC).", "Together these used 12 vCPU-minutes."]}}